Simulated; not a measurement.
{"material": "amorphous SiO₂/largely crystalline HfO₂ with an oxide layer of 50% Ta and 50% Y, at 3.6×10¹⁴ cations/cm²", "family": "thinner and thicker dipole layers between amorphous silica and largely crystalline hafnia", "design": {"dopant": "Y", "codopant": "Ta", "share": 50, "cations": 4}, "added_cations_1e14_per_cm2": {"Ta": 1.81, "Y": 1.81}, "method": "Learned potentials made this structure. NEP89 quenched the two films, and PET-MAD relaxed them, and then, with every mass set to 25 u, melted the middle of the stack at 5000 K, held it at 3200 K for 4.5 ps, cooled it to 1400 K in 9 ps and then to 100 K, and relaxed it. r²SCAN at 500 eV (PAW, Γ point, dipole correction) then relaxed it for up to 12 steps, towards 0.12 eV/Å. Atoms tagged 0 stayed where the potentials put them, and those tagged 2 moved as one body. The undoped stacks' and crystalline oxides' values were calculated beforehand in the DFT code, with the same PAW files. A threshold shift is the vacuum step of a blank, which is the same stack with a layer of HfO₂, less this stack's. The blank's layer has as many cations as this one. What HSE06 adds to the blank is taken from a blank with eight. No cell was tested for whether bonds still join the silica to the hafnia.", "check_against_measurements": "At this dose the method failed its check. With La, Al and Y, mean shifts from the blank were 0.165 V off, where predicting no shift gives 0.166, though the three came out in the measured order. From the stack with no layer, which wasn't the check's zero, they were 0.05 V off. The measured values were interpolated or scaled from other doses, and the other elements and quantities are unchecked at this one. Measured with Ta alone, in other stacks: about +0.1 V from a cap of unknown dose (Sato et al., VLSI Symposium 2008). Measured with Y alone, in other stacks: −0.14 V for 0.1 nm of its oxide, and −0.22 V for 0.7 nm (Zheng et al., IEEE Transactions on Electron Devices, 2022).", "limits": "There is no silicon channel, gate metal or fixed charge, and the layer was put at the interface by hand. The potentials have no explicit long-range electrostatics. PET-MAD's energies favour large dipoles more than r²SCAN's do, so it probably exaggerates differences between layers. The slab's free faces can set its gap. The melt's height is fixed by an assumed volume for each oxide, which the added thickness mostly repeats.", "note": "This is one small glass. Its step scatters from glass to glass by 0.6 to 1.2 V, depending on the layer, so only the mean of many is a prediction. A state's shares are as the DFT code divides it among the atoms, and another division would give other shares.", "zero_of_the_shifts": "The blank only adds HfO₂ to HfO₂, which should shift nothing, yet its vacuum step lies 0.21 ± 0.05 V from that of the stack with no layer, for an unknown cause. So the zero of these shifts is unsure by about that much, and those from the blank were mostly more negative than the measured ones. This layer's mean shift is negative from the blank and positive from the stack with no layer, so the calculation doesn't show which way it moves a threshold.", "threshold_shift_of_all_cells_V": {"mean": -0.13, "standard_error": 0.082, "cells": 127, "mean_from_the_stack_with_no_layer": 0.084}, "r2SCAN": {"vacuum_step_hafnia_less_silica_eV": -1.041, "slab_gap_eV": 4.11, "highest_filled_state_shares": {"O": 0.94, "Si": 0.0, "Hf": 0.05, "Y": 0.0, "Ta": 0.01}, "lowest_empty_state_shares": {"O": 0.4, "Si": 0.0, "Hf": 0.58, "Y": 0.0, "Ta": 0.01}, "threshold_shift_V": -0.914, "largest_force_left_eV_per_angstrom": 0.551, "dopants": {"Ta": {"effective_coordination_number": 3.91, "oxygen_bond_angstrom": 1.873, "share_of_its_oxygens_on_Si": 0.0, "share_of_its_oxygens_on_Hf": 0.67}, "Y": {"effective_coordination_number": 4.67, "oxygen_bond_angstrom": 2.192, "share_of_its_oxygens_on_Si": 0.27, "share_of_its_oxygens_on_Hf": 0.55}}, "Si_O_Si_bridges": 47, "oxygens_on_one_Si": 2, "O_O_bonds": 0}, "structure_from_the_learned_potentials": {"cell_angstrom": [10.5, 10.5, 28.0], "elements": "O O O O O Si O Si O O O O Si O Si O Si O Si O O O O Si O Si Si Si O Si O O O Si O Si Si O Si Si O O Si O O Si O Si O O O O O O O Si Si O O O O Si O O O O O O Si O O Si O O O O Hf O Hf Hf Hf Hf O O O O O O O Hf O O O O O O Hf O Hf Hf O O O O O O Hf O O O O Hf O Hf O O O Hf O Hf O O O O Hf O O O O O Hf Hf Hf O O Hf Hf O O Hf O Hf Hf Hf Y O O Ta O Y O Ta O O O O", "tags": "111010001010100110011111111010010001111111010010001100111010000001000010112111222221212221211121221211112122112121212222221122122212111112112112111111111111", "positions_angstrom": [[3.903, 2.048, 10.043], [2.315, 7.852, 9.949], [6.053, 5.735, 11.439], [7.817, 4.798, 7.977], [10.187, 2.986, 14.925], [1.522, 1.25, 6.227], [5.402, 3.393, 7.72], [4.64, 0.647, 6.358], [6.4, 0.058, 12.744], [2.52, 8.545, 5.406], [4.144, 4.832, 9.752], [1.077, 5.396, 6.707], [4.303, 0.613, 9.377], [9.558, 6.74, 7.938], [8.636, 4.002, 6.821], [9.63, 0.865, 9.294], [3.482, 7.639, 12.968], [3.071, 0.876, 6.112], [10.462, 2.067, 8.58], [4.432, 8.83, 12.39], [1.976, 8.196, 12.592], [7.741, 6.834, 9.837], [4.056, 1.044, 12.464], [9.904, 5.422, 11.419], [10.219, 1.421, 11.795], [1.241, 8.053, 11.167], [4.975, 10.283, 12.038], [1.106, 8.886, 6.124], [8.568, 5.888, 12.182], [4.436, 5.568, 5.725], [0.708, 10.421, 5.664], [0.666, 2.867, 9.803], [4.964, 9.688, 5.724], [10.241, 6.297, 6.519], [1.336, 2.779, 5.621], [7.668, 9.591, 12.468], [4.553, 5.17, 11.308], [8.383, 10.145, 11.135], [3.66, 2.376, 11.638], [9.837, 0.154, 10.736], [3.644, 6.278, 12.048], [9.514, 4.949, 9.918], [2.011, 4.146, 6.253], [0.374, 9.418, 10.851], [1.316, 8.785, 7.75], [4.153, 4.334, 8.205], [2.107, 2.615, 11.98], [5.995, 3.208, 6.196], [0.04, 7.7, 5.741], [4.352, 5.691, 7.346], [0.361, 6.703, 11.274], [0.353, 5.382, 16.847], [7.597, 3.036, 6.09], [9.241, 5.176, 5.852], [2.945, 10.252, 9.242], [0.639, 2.76, 11.401], [7.357, 6.654, 11.422], [9.753, 3.099, 7.562], [7.219, 8.072, 12.183], [5.626, 4.54, 5.331], [3.855, 8.33, 7.645], [4.02, 8.399, 6.016], [4.667, 7.1, 5.28], [5.421, 1.825, 5.592], [1.115, 1.322, 7.772], [5.263, 10.359, 10.433], [2.792, 3.655, 7.606], [5.012, 0.698, 7.942], [2.661, 8.774, 8.668], [3.067, 4.83, 5.211], [4.466, 3.713, 12.041], [8.626, 5.834, 8.907], [3.612, 8.315, 17.042], [1.901, 3.546, 17.612], [2.216, 1.96, 22.787], [2.229, 5.531, 19.201], [4.101, 9.509, 18.576], [0.776, 7.998, 17.478], [7.466, 8.357, 22.36], [2.214, 5.771, 21.265], [0.465, 8.358, 22.363], [0.466, 3.107, 22.362], [7.466, 6.884, 20.972], [7.472, 7.685, 17.117], [0.465, 9.609, 20.778], [7.783, 1.912, 15.792], [0.466, 1.636, 20.973], [5.716, 7.212, 22.786], [0.466, 4.359, 20.78], [5.363, 7.426, 16.312], [9.213, 9.651, 22.734], [9.562, 10.034, 16.661], [4.135, 0.35, 16.975], [10.475, 4.062, 12.102], [9.214, 1.96, 22.786], [9.54, 3.162, 18.379], [3.966, 8.357, 22.364], [7.464, 1.635, 20.972], [5.805, 1.525, 17.154], [5.715, 5.771, 21.264], [9.371, 7.565, 15.398], [2.343, 2.252, 15.497], [5.805, 5.182, 19.041], [5.591, 8.144, 18.592], [2.215, 7.211, 22.789], [6.174, 8.765, 15.15], [5.714, 0.522, 21.262], [9.215, 7.21, 22.788], [5.693, 0.239, 19.131], [9.197, 8.321, 18.836], [3.963, 4.357, 20.781], [0.253, 9.696, 18.438], [7.465, 9.608, 20.777], [9.451, 6.952, 17.262], [3.963, 9.607, 20.779], [4.198, 2.611, 18.184], [2.213, 9.652, 22.737], [2.214, 0.522, 21.263], [0.466, 6.885, 20.973], [9.215, 0.522, 21.261], [5.715, 1.961, 22.787], [5.714, 4.403, 22.739], [8.611, 9.987, 13.729], [9.233, 5.634, 19.085], [7.465, 3.107, 22.363], [3.965, 1.635, 20.974], [9.06, 0.341, 19.153], [3.965, 6.884, 20.976], [7.463, 4.358, 20.779], [2.212, 4.402, 22.74], [7.632, 4.29, 18.656], [9.215, 5.771, 21.264], [7.33, 9.165, 18.716], [0.581, 1.141, 17.549], [7.17, 10.407, 17.122], [2.549, 1.576, 17.365], [3.933, 4.59, 18.492], [9.215, 4.4, 22.736], [2.269, 10.493, 18.987], [8.972, 1.424, 17.407], [5.716, 9.653, 22.736], [0.475, 4.501, 18.703], [8.11, 9.084, 15.548], [3.965, 3.106, 22.364], [8.688, 1.951, 13.85], [1.881, 5.093, 14.653], [7.919, 4.88, 16.735], [1.207, 3.758, 15.632], [5.462, 3.124, 15.922], [2.196, 6.89, 16.106], [3.653, 7.448, 14.537], [6.779, 4.266, 15.29], [5.986, 5.894, 15.055], [7.15, 2.427, 18.32], [7.442, 3.653, 13.673], [3.944, 5.735, 16.914]]}, "structure_after_r2SCAN": {"cell_angstrom": [10.5, 10.5, 28.0], "elements": "O O O O O Si O Si O O O O Si O Si O Si O Si O O O O Si O Si Si Si O Si O O O Si O Si Si O Si Si O O Si O O Si O Si O O O O O O O Si Si O O O O Si O O O O O O Si O O Si O O O O Hf O Hf Hf Hf Hf O O O O O O O Hf O O O O O O Hf O Hf Hf O O O O O O Hf O O O O Hf O Hf O O O Hf O Hf O O O O Hf O O O O O Hf Hf Hf O O Hf Hf O O Hf O Hf Hf Hf Y O O Ta O Y O Ta O O O O", "tags": "111010001010100110011111111010010001111111010010001100111010000001000010112111222221212221211121221211112122112121212222221122122212111112112112111111111111", "positions_angstrom": [[4.065, 1.969, 10.102], [2.315, 7.771, 9.879], [6.074, 5.531, 11.415], [7.817, 4.798, 7.977], [10.926, 2.416, 14.512], [1.522, 1.25, 6.227], [5.402, 3.393, 7.72], [4.64, 0.647, 6.358], [6.503, -0.192, 12.877], [2.52, 8.545, 5.406], [4.106, 4.772, 9.749], [1.077, 5.396, 6.707], [4.388, 0.533, 9.422], [9.558, 6.74, 7.938], [8.636, 4.002, 6.821], [9.565, 0.873, 9.278], [3.39, 7.569, 12.932], [3.071, 0.876, 6.112], [10.462, 2.067, 8.58], [4.433, 8.782, 12.596], [1.963, 8.24, 12.467], [7.725, 6.772, 9.854], [4.27, 1.012, 12.546], [9.961, 5.362, 11.379], [10.306, 1.353, 11.731], [1.229, 8.03, 11.067], [5.068, 10.17, 12.14], [1.106, 8.886, 6.124], [8.588, 5.693, 12.155], [4.436, 5.568, 5.725], [0.708, 10.421, 5.664], [0.698, 2.831, 9.791], [4.964, 9.688, 5.724], [10.241, 6.297, 6.519], [1.336, 2.779, 5.621], [7.734, 9.308, 12.584], [4.525, 5.109, 11.295], [8.516, 10.04, 11.355], [3.759, 2.277, 11.682], [9.858, 0.116, 10.687], [3.645, 6.31, 11.898], [9.55, 4.928, 9.873], [2.011, 4.146, 6.253], [0.414, 9.4, 10.665], [1.316, 8.785, 7.75], [4.153, 4.334, 8.205], [2.176, 2.35, 11.931], [5.995, 3.208, 6.196], [0.04, 7.7, 5.741], [4.352, 5.691, 7.346], [0.296, 6.731, 11.241], [0.789, 4.376, 16.907], [7.597, 3.036, 6.09], [9.241, 5.176, 5.852], [2.993, 10.223, 9.28], [0.736, 2.701, 11.389], [7.362, 6.461, 11.421], [9.753, 3.099, 7.562], [7.18, 7.867, 12.174], [5.626, 4.54, 5.331], [3.855, 8.33, 7.645], [4.02, 8.399, 6.016], [4.667, 7.1, 5.28], [5.421, 1.825, 5.592], [1.115, 1.322, 7.772], [5.291, 10.213, 10.503], [2.792, 3.655, 7.606], [5.012, 0.698, 7.942], [2.661, 8.774, 8.668], [3.067, 4.83, 5.211], [4.387, 3.694, 12.082], [8.626, 5.834, 8.907], [4.171, 7.244, 17.224], [2.279, 2.514, 17.747], [2.638, 0.893, 22.929], [2.63, 4.52, 19.346], [4.52, 8.487, 18.74], [1.202, 7.022, 17.519], [7.888, 7.291, 22.502], [2.637, 4.705, 21.407], [0.888, 7.292, 22.505], [0.888, 2.041, 22.504], [7.888, 5.818, 21.114], [7.949, 6.765, 17.321], [0.887, 8.543, 20.92], [8.758, 1.379, 15.924], [0.889, 0.57, 21.114], [6.139, 6.146, 22.928], [0.888, 3.292, 20.922], [5.961, 6.28, 16.788], [9.636, 8.585, 22.876], [9.841, 8.934, 16.879], [4.476, -0.68, 17.15], [10.699, 4.082, 12.038], [9.637, 0.893, 22.928], [9.965, 2.129, 18.616], [4.389, 7.291, 22.505], [7.887, 0.568, 21.114], [6.09, 0.534, 17.419], [6.137, 4.704, 21.406], [9.673, 6.583, 15.46], [2.725, 1.255, 15.63], [6.226, 4.176, 19.156], [6.106, 7.186, 18.829], [2.638, 6.144, 22.93], [6.518, 7.567, 15.408], [6.137, -0.545, 21.404], [9.638, 6.144, 22.93], [6.1, -0.758, 19.272], [9.668, 7.278, 19.007], [4.386, 3.291, 20.923], [0.667, 8.654, 18.582], [7.887, 8.542, 20.918], [9.876, 5.964, 17.328], [4.386, 8.541, 20.921], [4.546, 1.615, 18.332], [2.635, 8.586, 22.878], [2.637, -0.544, 21.405], [0.888, 5.819, 21.115], [9.638, -0.544, 21.403], [6.138, 0.895, 22.929], [6.137, 3.336, 22.88], [8.699, 9.355, 13.889], [9.687, 4.639, 19.216], [7.888, 2.04, 22.505], [4.388, 0.569, 21.115], [9.448, -0.701, 19.308], [4.387, 5.817, 21.118], [7.886, 3.292, 20.921], [2.635, 3.336, 22.881], [8.094, 3.288, 18.818], [9.638, 4.705, 21.406], [7.871, 8.254, 18.819], [0.937, 0.074, 17.636], [7.546, 9.565, 17.14], [2.876, 0.566, 17.467], [4.323, 3.592, 18.667], [9.637, 3.334, 22.878], [2.666, 9.447, 19.129], [9.365, 0.437, 17.549], [6.138, 8.586, 22.878], [0.886, 3.498, 18.822], [8.428, 8.106, 15.609], [4.388, 2.04, 22.506], [9.285, 1.242, 13.896], [2.674, 4.174, 14.875], [8.412, 4.018, 16.959], [1.737, 2.899, 15.672], [6.08, 1.946, 15.998], [2.692, 6.046, 16.149], [3.332, 7.079, 14.426], [7.347, 3.237, 15.491], [6.401, 4.799, 15.395], [7.573, 1.45, 18.412], [7.939, 2.85, 13.787], [4.386, 4.742, 17.11]]}, "run_times": ["melt and quench of 2 cells with the learned potential PET-MAD, 64 runs (156 atoms): 2,221 to 5,518 s each on 4 vCPUs (AMD EPYC, Intel Xeon).", "r²SCAN relaxation, 127 runs (156 atoms): 96 to 543 s each on 16 vCPUs (AMD EPYC, Intel Xeon).", "HSE06 single point, 4 runs (156 atoms): 345 to 803 s each on 16 vCPUs (AMD EPYC, Intel Xeon)."]}